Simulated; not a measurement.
{"material": "amorphous Hf₂Si₂O₅N₂", "defect": "interstitial Ag", "method": "These results are calculated by density functional theory, in the hybrid HSE06 unless a key names another functional. The film is modelled by 6 periodic cells, with no surface, which were chosen from 12 for a low energy, a wide gap and few dangling bonds. First the learned potential PET-MAD-S 1.6 quenched them from the melt at about 70 K/ps, with springs to keep hot anions from pairing. r²SCAN then aged each by keeping whichever of over 100 local disturbances lowered it, and r²SCAN+rVV10 relaxed it to zero stress. Plain r²SCAN then relaxed its atoms once more. Each site is a random hollow of a cell. The film only relaxes about the defect, and isn't melted or annealed with it, so an impurity that was there during growth may be bonded otherwise. The search can move the defect by a bond or more, and to another place at each charge. Our plane-wave PAW DFT code relaxed each charge at fixed volume and spin, first in r²SCAN (500 eV) from distorted starts and from the neighbouring charges' structures, and then in HSE06 (450 eV) from the best of those, at Γ. Spin–orbit coupling and zero-point motion are left out. Charged cells have Kumagai and Oba's correction, and vertical levels that of Gake et al., both in our own code, with the film's dielectric constants from perturbation theory in r²SCAN, at Γ in one to three of its cells.", "known_error": "In our tests, mostly on vacancies, H and main-group guests in oxides and nitrides, a site's thermodynamic level in HSE06 moved by 0.05 eV in VASP at the same structures (root mean square), by 0.2 in a cell four times as large, and by 0.2 with 60% more starts, which moved a mean of six sites by 0.1. Most hardly moved, and a few by 1 eV or more. Those starts moved HSE06's vertical levels by 0.4 eV, and formation energies in both HSE06 and r²SCAN by 0.2, apart from two sites in Si₃N₄. Where we compared them, HSE06's gaps of such cells lay from about 1.5 eV under measured ones (SiO₂ and AlN) to about 1 over (Nb₂O₅), so whether a level near an edge is in a real film's gap isn't settled.", "check_against_measurements": "We found no measured level of an identified defect in an amorphous nitride. In HSE06, eleven vertical levels in amorphous oxides were 0.9 eV from measured absorption, photoemission and detrapping energies (root mean square), which misses our bar of 0.6, though an absorption also has the attraction that these leave out. The error in a change was 1.2 eV, against 2.1 for predicting none. HSE06's thermodynamic levels in two silicate glasses failed against redox potentials in melts: under 80% of pairs were in order, and changes were worse than predicting none. A melt compensates each charge and these cells don't, and the errors follow the defect's charge, by about 1 eV for each unit.", "definitions": "A level is the Fermi level at which two relaxed charges are equal in energy, whatever barrier lies between them. A vertical level keeps the atoms of its first charge, and has no attraction between electron and hole. Each method's edges are its own highest filled and lowest empty levels of the same cell with nothing added. They can be tail states, and they and the film's own traps can lie on the miscoordinated atoms that a fast quench leaves. U is the level at which a charge gains an electron less that at which it loses one. It is given only at sites where every carrier is on or beside the defect, and the spin on the Ag changes in both steps with no bond between anions made or broken, so its mean needn't be the difference of the mean levels. A carrier counts as spread if under about half of it lies in a sphere of 15 atoms' volume. So small a cell can't hold a shallow, hydrogen-like state. A state with no unpaired electron is spin-restricted. Each method has its own state of each charge, which is the lowest that it found, except that one with a spread carrier has to be 0.7 eV lower to count, and one with a carrier trapped elsewhere 0.5 eV. Charges that weren't tried can be lower, as the film itself can trap further carriers. A bond is any contact within 0.45 Å of the covalent radii's sum that no third atom bridges at over 80°. Formation energies have the Fermi level at the method's own valence edge, and exchange atoms with fcc Ag. They leave out what the glass itself gained, where undoing the defect shows a gain. If the Ag held all the change, its formal valence would be the charge. An atom's spin or share is that in its Voronoi cell.", "charges_tried": ["+3", "+2", "+1", "0", "−1"], "site": "4 of 6", "place_angstrom": [2.36, 9.99, 5.9], "the_host_cells_atoms_by_number_of_bonds_in_r2scan": {"Hf": {"5": 7, "6": 10, "7": 2, "9": 1}, "N": {"3": 12, "4": 8}, "O": {"2": 21, "3": 29}, "Si": {"4": 19, "5": 1}}, "structure_before_relaxing_made_from_the_r2scan_host": {"lattice_angstrom": [[10.876, -0.064, -0.208], [-0.064, 11.077, -0.252], [-0.207, -0.256, 11.695]], "positions_angstrom": {"Hf1": [4.78, 10.76, 4.33], "Hf2": [4.6, 4.97, 7.13], "Hf3": [8.33, 6.34, 6.22], "Hf4": [5.16, 3.08, 9.85], "Hf5": [0.09, 10.51, 6.63], "Hf6": [8.18, 7.62, 2.85], "Hf7": [7.34, 10.61, 2.22], "Hf8": [6.65, -0.38, 10.93], "Hf9": [1.3, 1.28, 0.93], "Hf10": [2.22, 3.99, 10.44], "Hf11": [4.92, 8.63, 1.07], "Hf12": [3.78, 6.69, 9.64], "Hf13": [10.32, 2.46, 8.62], "Hf14": [0.69, 7.73, 10.58], "Hf15": [10.52, 0.1, 3.29], "Hf16": [7.01, 2.77, 0.82], "Hf17": [1.5, 6.82, 6.31], "Hf18": [8.03, 11.08, 7.68], "Hf19": [4.77, 5.28, 1.6], "Hf20": [4.99, 7.99, 6.64], "N21": [1.23, 8.74, 6.93], "N22": [5.94, 4.15, 11.49], "N23": [5.22, 6.91, -0.14], "N24": [10.38, 5.94, 6.03], "N25": [1.42, 2.44, 9.31], "N26": [2.34, 0.2, 10.92], "N27": [2.92, 3.88, 3.04], "N28": [2.6, 6.42, 4.58], "N29": [2.5, 8.68, 9.62], "N30": [9.64, 3.83, 10.02], "N31": [3.97, 4.68, 9.17], "N32": [8.99, 10.16, 6.06], "N33": [3.35, 6.75, 7.4], "N34": [7.63, 6.15, 10.36], "N35": [4.21, 8.77, 4.86], "N36": [0.73, 7.76, 0.91], "N37": [2.93, 9.2, 0.6], "N38": [7.1, 5.98, 1.68], "N39": [9.95, 5.52, 0.33], "N40": [0.99, 3.45, 0.55], "O41": [4.41, 1.54, 3.95], "O42": [8.0, 5.79, 4.16], "O43": [3.06, 1.56, 1.74], "O44": [8.05, 7.36, 7.91], "O45": [10.43, 0.84, 11.08], "O46": [8.97, 2.98, 0.71], "O47": [1.92, 6.05, 10.22], "O48": [5.91, 6.26, 6.28], "O49": [10.16, 6.56, 9.58], "O50": [6.83, 10.48, 4.31], "O51": [2.95, 5.06, 0.72], "O52": [0.26, 1.72, 2.59], "O53": [1.83, -0.13, 8.32], "O54": [3.73, 4.13, 5.65], "O55": [3.91, 1.2, 8.81], "O56": [4.19, 7.27, 2.45], "O57": [6.6, 0.81, 1.16], "O58": [8.64, 1.17, 3.49], "O59": [5.48, 5.11, 3.51], "O60": [5.2, 10.19, 2.43], "O61": [0.64, 0.15, 5.17], "O62": [4.99, 0.52, 6.43], "O63": [2.11, 8.69, 3.16], "O64": [3.95, 9.69, 7.68], "O65": [9.67, 3.47, 4.57], "O66": [7.55, 3.47, 2.97], "O67": [4.72, 9.78, 11.01], "O68": [9.97, 7.06, 2.67], "O69": [0.77, 10.41, 1.72], "O70": [10.16, 0.51, 8.09], "O71": [6.14, -0.03, 8.81], "O72": [5.58, 7.3, 8.75], "O73": [7.81, 8.03, 4.84], "O74": [7.32, 2.53, 5.41], "O75": [7.0, 8.71, 1.55], "O76": [5.14, 3.16, 1.84], "O77": [10.6, 3.35, 6.96], "O78": [6.58, 9.43, 6.66], "O79": [10.43, 9.32, 10.37], "O80": [1.26, 4.31, 5.27], "O81": [3.6, 2.69, 10.92], "O82": [8.03, 4.54, 6.93], "O83": [9.02, 9.62, 2.91], "O84": [6.49, 1.7, 10.66], "O85": [7.12, 8.82, 10.09], "O86": [5.87, 3.34, 7.69], "O87": [8.47, -0.17, 9.84], "O88": [0.91, 5.44, 2.44], "O89": [8.6, 10.68, 0.28], "O90": [8.11, 2.01, 7.83], "Si91": [10.18, 3.81, 0.02], "Si92": [-0.07, 6.49, 1.67], "Si93": [9.51, 10.56, 10.77], "Si94": [2.67, 4.69, 4.55], "Si95": [1.86, 4.35, 1.74], "Si96": [8.36, 2.63, 4.15], "Si97": [4.78, 0.11, 7.95], "Si98": [7.03, 5.05, 3.13], "Si99": [7.62, 9.53, 5.4], "Si100": [3.04, 9.82, 10.88], "Si101": [2.33, 9.36, 8.07], "Si102": [9.25, 5.5, 10.38], "Si103": [1.62, 9.0, 1.64], "Si104": [3.32, 7.76, 3.81], "Si105": [7.16, 7.45, 9.27], "Si106": [10.62, 4.28, 5.64], "Si107": [7.31, 3.11, 6.94], "Si108": [6.72, 6.01, -0.08], "Si109": [2.34, 1.04, 9.47], "Si110": [3.94, 2.45, 2.72], "Ag111": [2.36, 9.99, 5.9]}}, "gap_in_hse06_ev": 4.31, "gap_in_r2scan_ev": 3.32, "levels": [{"charges": "+3/+2", "above_valence_edge_in_hse06_ev": -0.15, "below_conduction_edge_in_hse06_ev": 4.46, "above_valence_edge_in_r2scan_ev": -0.61, "notes_on_hse06": ["Here it lies below the valence edge, so charge +3 is at best metastable.", "Here a carrier lies mainly on the film's atoms beyond the defect's first neighbours at charge +3 and +2, in a trap that the film has anyway or that the defect made."]}, {"charges": "+2/+1", "above_valence_edge_in_hse06_ev": 0.81, "below_conduction_edge_in_hse06_ev": 3.5, "above_valence_edge_in_r2scan_ev": 0.21, "notes_on_hse06": ["Here a carrier lies mainly on the film's atoms beyond the defect's first neighbours at charge +2, in a trap that the film has anyway or that the defect made."]}, {"charges": "+1/0", "above_valence_edge_in_hse06_ev": 3.36, "below_conduction_edge_in_hse06_ev": 0.95, "above_valence_edge_in_r2scan_ev": 2.59}, {"charges": "0/−1", "above_valence_edge_in_hse06_ev": 3.22, "below_conduction_edge_in_hse06_ev": 1.09, "above_valence_edge_in_r2scan_ev": 2.45}, {"charges": "+1/−1", "above_valence_edge_in_hse06_ev": 3.29, "below_conduction_edge_in_hse06_ev": 1.02, "above_valence_edge_in_r2scan_ev": 2.52}], "vertical_levels": [{"from_charge": "0", "to_charge": "+1", "above_valence_edge_in_hse06_ev": 1.99, "below_conduction_edge_in_hse06_ev": 2.32}, {"from_charge": "0", "to_charge": "−1", "above_valence_edge_in_hse06_ev": 4.24, "below_conduction_edge_in_hse06_ev": 0.07}, {"from_charge": "−1", "to_charge": "0", "above_valence_edge_in_hse06_ev": 2.02, "below_conduction_edge_in_hse06_ev": 2.29}], "u_by_charge_in_hse06_ev": {"0": -0.15}, "states_in_hse06": [{"charge": "+3", "unpaired_electrons": 2, "carriers": "some trapped elsewhere in the film", "formation_energy_in_r2scan_ev": 0.0, "correction_included_in_hse06_ev": 1.9, "bonds_of_the_added_Ag": "O at 2.33, O at 2.43, O at 2.50 Å", "atoms_with_most_spin": [{"atom": "N26", "spin": 0.83, "from_the_added_atom_angstrom": 5.6, "bonds": "Si at 1.73, Si at 1.76, Hf at 2.47 Å"}, {"atom": "N30", "spin": 0.73, "from_the_added_atom_angstrom": 6.3, "bonds": "Si at 1.80, Si at 1.81, Hf at 2.19 Å"}, {"atom": "N39", "spin": 0.14, "from_the_added_atom_angstrom": 7.1, "bonds": "Si at 1.71, Si at 1.73, Si at 1.74 Å"}], "unpaired_electrons_tried_in_either_method": [0, 2], "starts": {"HSE06": 2, "r²SCAN": 24}, "largest_force_ev_per_angstrom": 0.028, "relaxed_positions_of_atoms_that_moved_over_0.15_angstrom": {"Hf9": [1.18, 1.3, 1.1], "Hf15": [10.51, 0.07, 3.45], "O41": [4.17, 1.47, 3.93], "O43": [3.04, 1.63, 1.6], "O51": [3.02, 4.91, 0.61], "O52": [0.24, 1.72, 2.75], "O53": [1.87, -0.03, 8.48], "O54": [3.58, 4.07, 5.68], "O55": [3.96, 1.28, 8.64], "O61": [0.74, 0.24, 5.3], "O77": [10.7, 3.29, 6.85], "O80": [1.19, 4.13, 5.01], "O81": [3.49, 2.44, 10.63], "O88": [1.06, 5.55, 2.34], "Si109": [2.52, 1.3, 9.55], "Ag111": [2.34, 12.94, 5.31]}}, {"charge": "+2", "unpaired_electrons": 1, "carriers": "some trapped elsewhere in the film", "lowest_of_the_charges_tried_at_fermi_levels": "below 0.81 eV", "formation_energy_in_r2scan_ev": -0.61, "correction_included_in_hse06_ev": 1.03, "bonds_of_the_added_Ag": "O at 2.33, O at 2.44, O at 2.49 Å", "atoms_with_most_spin": [{"atom": "N26", "spin": 0.83, "from_the_added_atom_angstrom": 5.6, "bonds": "Si at 1.73, Si at 1.76, Hf at 2.47 Å"}], "unpaired_electrons_tried_in_either_method": [1], "starts": {"HSE06": 2, "r²SCAN": 18}, "largest_force_ev_per_angstrom": 0.02, "relaxed_positions_of_atoms_that_moved_over_0.15_angstrom": {"Hf5": [0.11, 10.56, 6.78], "Hf9": [1.19, 1.33, 1.1], "Hf15": [10.52, 0.08, 3.46], "O41": [4.19, 1.47, 3.94], "O45": [10.46, 0.75, 11.21], "O51": [3.03, 4.93, 0.61], "O52": [0.25, 1.73, 2.77], "O53": [1.87, -0.05, 8.49], "O54": [3.57, 4.06, 5.68], "O55": [3.97, 1.26, 8.68], "O61": [0.74, 0.26, 5.32], "O80": [1.18, 4.14, 5.0], "O81": [3.45, 2.45, 10.65], "O88": [1.05, 5.55, 2.34], "Si109": [2.51, 1.29, 9.56], "Ag111": [2.35, 12.94, 5.31]}}, {"charge": "+1", "unpaired_electrons": 0, "carriers": "on or beside the defect", "lowest_of_the_charges_tried_at_fermi_levels": "above 0.81 eV and below 3.29 eV", "formation_energy_in_r2scan_ev": -0.4, "correction_included_in_hse06_ev": 0.43, "bonds_of_the_added_Ag": "O at 2.36, O at 2.42, O at 2.53 Å", "other_minima": [{"uncorrected_energy_over_this_in_hse06_ev": 0.24, "unpaired_electrons": 0}], "unpaired_electrons_tried_in_either_method": [0, 2], "starts": {"HSE06": 2, "r²SCAN": 17}, "largest_force_ev_per_angstrom": 0.014, "relaxed_positions_of_atoms_that_moved_over_0.15_angstrom": {"O61": [0.71, 0.28, 5.25], "O80": [1.22, 4.19, 5.12], "Ag111": [2.39, 12.92, 5.31]}}, {"charge": "0", "unpaired_electrons": 1, "carriers": "on or beside the defect", "formation_energy_in_r2scan_ev": 2.19, "bonds_of_the_added_Ag": "O at 2.52 Å", "atoms_with_most_spin": [{"atom": "Ag111", "spin": 0.42}, {"atom": "Hf1", "spin": 0.18, "from_the_added_atom_angstrom": 3.1, "bonds": "O at 2.04, O at 2.05, O at 2.06, O at 2.13, N at 2.17 Å"}], "unpaired_electrons_tried_in_either_method": [1], "starts": {"HSE06": 1, "r²SCAN": 19}, "largest_force_ev_per_angstrom": 0.019, "relaxed_positions_of_atoms_that_moved_over_0.15_angstrom": {"O41": [4.54, 1.62, 3.94], "O61": [0.45, 0.17, 5.13], "O62": [5.19, 0.53, 6.47], "O80": [1.21, 4.18, 5.13], "Ag111": [2.44, 12.62, 5.34]}}, {"charge": "−1", "unpaired_electrons": 0, "carriers": "on or beside the defect", "lowest_of_the_charges_tried_at_fermi_levels": "above 3.29 eV", "formation_energy_in_r2scan_ev": 4.64, "correction_included_in_hse06_ev": -0.12, "bonds_of_the_added_Ag": "Hf at 2.96, Hf at 2.96 Å", "other_minima": [{"uncorrected_energy_over_this_in_hse06_ev": 0.15, "unpaired_electrons": 0}], "unpaired_electrons_tried_in_either_method": [0], "starts": {"HSE06": 2, "r²SCAN": 24}, "largest_force_ev_per_angstrom": 0.035, "relaxed_positions_of_atoms_that_moved_over_0.15_angstrom": {"Hf1": [4.52, 10.83, 4.49], "Hf5": [0.14, 10.57, 6.46], "Hf7": [7.02, 10.63, 2.42], "Hf15": [10.27, 0.0, 2.92], "O41": [4.58, 1.63, 3.94], "O45": [10.53, 0.9, 10.94], "O50": [6.66, 10.46, 4.44], "O58": [8.49, 1.17, 3.45], "O60": [4.99, 10.16, 2.55], "O61": [0.21, -0.34, 4.78], "O62": [5.22, 0.54, 6.52], "O75": [6.86, 8.78, 1.54], "O80": [1.2, 4.22, 5.15], "O83": [8.73, 9.61, 2.9], "O89": [8.78, 10.75, 0.25], "Ag111": [2.23, 12.43, 5.49]}}]}